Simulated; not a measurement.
{"formula": "MgPt7Sb2P2", "space_group": "I4/mmm", "property": "plasma frequency and Fermi velocity", "method": {"name": "r²SCAN", "program": "The DFT code and BoltzTraP2 26.3.1", "known_error": "In our tests on 28 metals, its plasma frequencies missed the measured ones by 13% in the median and were mostly too high, most of all in the magnets Fe and FeSn, at 1.7 and 2.6 times the measured."}, "notes": ["BoltzTraP2 interpolated the bands from 641 irreducible k-points. The sums over the Fermi surface are at 300 K, without spin–orbit coupling. The plasma frequency is Drude's, unscreened. All electrons are taken to have one mean free path λ, which isn't calculated. Correlations that make electrons heavier are left out."], "values": {"plasma_frequency_eV": 4.11, "rms_fermi_velocity_1e5_m_per_s": 5.07, "resistivity_times_mean_free_path_1e-16_ohm_m2": 17.2, "lowest_plasma_frequency_eV": 3.29, "highest_plasma_frequency_eV": 4.47, "resistivity_times_mean_free_path_along_best_axis_1e-16_ohm_m2": 14.8, "resistivity_times_mean_free_path_along_worst_axis_1e-16_ohm_m2": 25.4}, "structure": {"cell": {"a": 3.882, "c": 29.068}, "sites": [["Mg", "2a", 0, 0, 0], ["Pt", "2b", 0, 0, 0.5], ["Pt", "4e", 0, 0, 0.304], ["Pt", "8g", 0, 0.5, 0.0715], ["Sb", "4e", 0, 0, 0.2109], ["P", "4e", 0, 0, 0.3838]], "relaxed_in": "r²SCAN", "starting_structure": "a calculated one from the Alexandria database"}, "ground_state": {"method": "r²SCAN", "program": "dft", "energy_above_hull_meV_per_atom": 7, "magnetic_order": "none"}, "notes_on_the_results": {"notes": ["The plasma frequency is 4.47 eV in the ab plane and 3.29 along c, with a root mean square of 4.11. On their own k-mesh, these sums have 0.46 states per eV and atom at the Fermi level.", "The resistivity times λ is 14.8 × 10⁻¹⁶ Ω m² in the ab plane and 25.4 along c, with a harmonic mean of 17.2."]}, "run_times": {"this_property": ["r²SCAN single point with band energies (12 atoms, 200 k-points, bands at 45 k-points): 25 s on 4 vCPUs (AMD EPYC).", "r²SCAN single point with band energies, 6 runs (12 atoms, 200 k-points): from 13 s (bands at 119 k-points) to 33 s (bands at 320 k-points) on 16 vCPUs (AMD EPYC), summing to 2.6 min.", "BoltzTraP2, band interpolation and Boltzmann transport, 4 runs (12 atoms): from 6 s (9 bands, 45 irreducible k-points) to 12 s (10 bands, 641 irreducible k-points) on 4 vCPUs (AMD EPYC), summing to 34 s.", "Together these used 45 vCPU-minutes."]}}